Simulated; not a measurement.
{"fragment": "CH2CHCHCH2", "formula": "C4H6", "face": "Ru(0001)", "about": "Part of a network of reactions for the thermal atomic layer deposition of Ru on itself. The slab was cut from the crystal at rev-vdW-DF2's lattice (a = 2.711, c = 4.276 Å), and is 6.4 Å thick, with its lowest 50% of atoms held. In rev-vdW-DF2's tests of this slab with Cl, CO and an adatom, a finer k-mesh than the energies' moved an energy of adsorption by up to 0.01 eV (0.5%), a wider cell (where the site was the same) by 0.01 eV (0.6%), and more held layers by 0.07 eV (3.3%), where the percentages are of those energies' mean size.", "method": "Plane-wave PAW DFT. rev-vdW-DF2 made the structures and vibrations, from starts that learned potentials proposed, and r²SCAN+rVV10, optB88-vdW and RPBE are single points on those structures. optB88-vdW is close kin to rev-vdW-DF2, so their agreement shows little, and RPBE has no dispersion, so it binds large fragments too weakly. A star marks what is adsorbed. Each fragment is alone in its cell on a clean face, where a film that grows is crowded and rough. Energies are electronic, with no zero-point energy unless they say so. The slab is Ru64, with its lowest 32 atoms held, in a cell of 1.02 nm² by 22.5 Å, with a dipole correction. Its k-mesh is 2×2 shifted for structures and 3×3 shifted for energies, which are extrapolated from a Gaussian smearing of 0.2 eV. Each energy had a search for lower electronic states. rev-vdW-DF2's also tested for a magnet, and the other methods have spin only where it found one. Free molecules and solids were relaxed in rev-vdW-DF2 too, in cells and meshes of their own, and each method has one cutoff for them and the slab. Atoms count as bonded within 1.22 times the sum of their covalent radii plus 0.1 Å, and hollows of different stacking aren't told apart. Wavenumbers are with the slab held still, so by the reduced mass the stretch of a bond to one of its atoms is too low, by up to about half where that atom is much the lighter.", "search": "The learned potential PET-MAD relaxed 112 starts, which were made by docking it at random sites. It then tried 64 changes to the lowest. Another learned potential relaxed 144 more starts. DFT relaxed 5 of the proposed structures.", "known_errors": ["Against 9 binding energies of H, O and small molecules on Ru, Rh and Ir, derived from measurements, the mean absolute error was 0.33 eV (29% of the mean size) in rev-vdW-DF2, 0.49 (43%) in r²SCAN+rVV10, 0.33 (29%) in optB88-vdW and 0.29 (25%) in RPBE. In rev-vdW-DF2, all of them were too strong. RPBE's error is mostly that of NH₃ and two alkanes, which it binds too weakly or not at all. In rev-vdW-DF2, 7 differences between them of over 0.2 eV (0.61 on average) were 25% off, and 100% had the right sign. So rev-vdW-DF2 missed our pass mark (0.2 eV and 25%, with differences under 50% off and 85% right in sign). Trends between faces are barely tested. No measured case had a halogen, a precursor or a large ligand, or was on Mo or a compound.", "A random 75 early fragments were searched again, about three times as hard and from another seed. In rev-vdW-DF2 that found a state over 0.1 eV lower (3% of a mean formation energy) in 6 of them, by at most 0.8 eV. The larger ones among them had had about 50 to 65 starts on PET-MAD, where later ones have 112."], "first_starts_that_became_something_else_on_PET-MAD": {"CH2CHCH2CH*": 2}, "adsorption_energy_eV": {"reaction": "CH2CHCHCH2(g) → CH2CHCHCH2*", "rev-vdW-DF2": -2.5, "r²SCAN+rVV10": -2.91, "optB88-vdW": -2.27, "RPBE": -1.01, "range": "1.90 eV, 87% of their mean size (0.64 eV without RPBE)", "signs": "agree"}, "formation_energy_eV": {"reaction": "4 CH4(g) → CH2CHCHCH2* + 5 H2(g)", "rev-vdW-DF2": 2.27, "r²SCAN+rVV10": 2.44, "optB88-vdW": 2.43, "RPBE": 4.06, "range": "1.79 eV, 64% of their mean size (0.17 eV without RPBE)", "signs": "agree"}, "desorption": {"about": "Whole, by detailed balance with an ideal gas, assuming that every collision sticks with no barrier, on 15 sites a nm². It may react sooner. The adsorbate's atoms vibrate harmonically on a rigid slab, with imaginary modes and those under 50 cm⁻¹ raised to that, which understates the entropy of what is loosely bound.", "°C": [200, 300, 400], "rev-vdW-DF2_zero_point_change_on_adsorbing_eV": -0.05, "free_energy_of_adsorption_at_10_Pa_eV": {"rev-vdW-DF2": [-1.2, -0.91, -0.63], "r²SCAN+rVV10": [-1.6, -1.32, -1.04], "optB88-vdW": [-0.96, -0.68, -0.4], "RPBE": [0.29, 0.58, 0.86]}, "log10_rate_constant_per_s": {"rev-vdW-DF2": [-8.7, -4.0, -0.8], "r²SCAN+rVV10": [-13.0, -7.6, -3.8], "optB88-vdW": [-6.2, -2.0, 1.0], "RPBE": [7.2, 9.1, 10.4], "range": [20.2, 16.7, 14.2], "range_without_RPBE": [6.8, 5.6, 4.8]}}, "in_rev-vdW-DF2": {"bonded": "C to 1 Ru (×2); C to 3 Ru (×2)", "bonds_to_the_slab_Å": {"C1–Ru(s)": [2.18], "C4–Ru(s)": [2.5, 2.5, 2.51], "C6–Ru(s)": [2.13], "C8–Ru(s)": [2.28, 2.38, 2.53]}, "own_bonds_Å": {"C1–C4": 1.44, "C4–C6": 1.44, "C6–C8": 1.46}, "bader_charge_e": -0.43, "bader_charges_e": {"C1": -0.14, "C4": -0.14, "C6": -0.1, "C8": -0.25}, "work_function_eV": {"clean": 5.3, "with_it": 4.51}, "d_band_centre_of_the_bonded_atoms_when_clean_eV": -1.46, "largest_move_of_a_slab_atom_Å": 0.06, "wavenumbers_cm-1": "99 116 170 287 303 330 429 477 501 663 671 794 874 891 954 1001 1027 1091 1096 1174 1230 1310 1375 1420 2552 2564 2897 2991 3046 3071", "poses_and_their_eV_above_it_on_the_structures_mesh": [["C to 1 Ru (×2); C to 3 Ru (×2)", 0.0], ["C to 3 Ru (×2); C to 1 Ru (×2)", 0.0], ["C to 1 Ru (×2); C to 3 Ru; C to 2 Ru", 0.06], ["C to 1 Ru (×3); C to 2 Ru; H to 1 Ru", 0.07]], "structure_Å": "C1 0.00 0.00 2.22; H2 -0.86 -0.48 2.70; H3 0.97 -0.37 2.58; C4 -0.10 1.41 1.96; H5 0.87 2.00 2.02; C6 -1.31 2.18 2.16; H7 -2.13 1.73 2.72; C8 -1.37 3.60 1.83; H9 -0.40 4.17 2.03; H10 -2.22 4.15 2.28; Ru(s) -0.13 -0.19 0.05; Ru(s) -1.53 2.19 0.04; Ru(s) 1.27 2.18 0.01; Ru(s) -2.86 4.55 0.02; Ru(s) -0.14 4.55 0.03"}, "run_times": ["a search for a fragment's poses with the learned potential PET-MAD (74 atoms): 463 s on 16 vCPUs (AMD EPYC).", "relaxations with a learned potential, and not DFT (74 atoms): 21 s on one shared H100.", "rev-vdW-DF2 relaxation of a slab, 6 runs (64 to 74 atoms): 29 to 160 s each on 16 vCPUs (AMD EPYC).", "rev-vdW-DF2 single point on a slab, with a search for lower electronic states, 4 runs (64 to 74 atoms): 16 to 315 s each on 16 vCPUs (AMD EPYC).", "r²SCAN+rVV10 single point on a slab, with a search for lower electronic states, 2 runs (64 to 74 atoms): 130 to 137 s each on 16 vCPUs (AMD EPYC).", "optB88-vdW single point on a slab, with a search for lower electronic states, 2 runs (64 to 74 atoms): 32 to 57 s each on 16 vCPUs (AMD EPYC).", "RPBE single point on a slab, with a search for lower electronic states, 2 runs (64 to 74 atoms): 24 to 40 s each on 16 vCPUs (AMD EPYC).", "rev-vdW-DF2 force constants of an adsorbate by finite differences in the DFT code, 2 runs (74 atoms): 515 to 552 s each on 16 vCPUs (AMD EPYC)."]}